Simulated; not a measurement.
{"formula": "Ni2Si", "space_group": "Pnma", "property": "the elastic constants, and the bulk, shear and Young's moduli", "method": {"name": "small strains, starting from the crystal as relaxed in MS2", "program": "VASP 6.6.1", "run_in": "MS2", "as_run": ["VASP strained the relaxed crystal, in MS2."], "in_general": "The cell is strained slightly along each independent direction, its atoms are relaxed, and the elastic constants are read from the stresses, in the ground state's own method and magnetic order. The moduli are Hill's means for a dense polycrystal at 0 K. They say how a perfect crystal gives at first, and nothing of when it yields or breaks. Our DFT code, VASP or ABINIT gives the forces and stresses, and our own scripts fit the constants to them. Outside our DFT code they also relax the atoms, and they correct VASP's stress for its cutoff."}, "notes": ["VASP strained the relaxed crystal, in MS2."], "structure": {"cell": {"a": 4.919, "b": 3.691, "c": 7.007}, "sites": [["Ni", "4c", 0.045, 0.25, 0.2064], ["Ni", "4c", 0.1698, 0.25, 0.5606], ["Si", "4c", 0.2072, 0.25, 0.8863]], "relaxed_in": "MS2", "starting_structure": "a measured one from the Crystallography Open Database"}, "values": {"bulk_modulus_in_GPa": 219, "shear_modulus_in_GPa": 67, "Young's_modulus_in_GPa": 183}, "notes_on_the_results": {"notes": ["Elastic constants in GPa (atoms relaxed under strains of about 2%, x along a and y in the plane of a and b): C₁₁ = 261, C₁₂ = 168, C₁₃ = 159, C₂₂ = 369, C₂₃ = 178, C₃₃ = 362, C₄₄ = 56.2, C₅₅ = 54.7, C₆₆ = 72.0.", "A polycrystal, by Hill's mean: bulk modulus 219 GPa, shear modulus 67.4 GPa, Young's modulus 183 GPa, Poisson's ratio 0.36."]}, "run_times": {"this_calculation": ["The learned potential PET-OMat, finite-difference Hessian to precondition DFT's relaxation, 6 runs (12 atoms): 10 to 13 s each on 4 vCPUs (AMD EPYC), summing to 67 s.", "VASP, MS2 relaxation in a fixed cell for the elastic constants, 6 runs (12 atoms, 1,536 k-points): from 54 min (4 steps) to 3.8 h (10 steps) on 32 vCPUs (AMD EPYC), summing to 16 h.", "Together these used 503 vCPU-hours."]}}